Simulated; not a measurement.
{"formula": "Cu2As2O7", "space_group": "C2/c", "property": "electronic permittivity and Born charges", "method": {"name": "HSE06 perturbation theory, with the ions held, on the structure from r²SCAN, in its magnetic order", "program": "dft", "known_error": "In our tests of HSE06 on 15 magnetic insulators, beside four in which it gave no value or didn't finish, the electronic permittivity was typically 6% from the measured one, and no crystal's mean error was much over 10%, except in two compounds of Eu, whose values were 20 and 51% too high."}, "notes": ["The indices and the reflectance, at normal incidence, hold well below the gap and above the vibrations, and the polarisability is by Clausius and Mossotti's relation. A single permittivity is a mean over directions, and the single index and the reflectance follow from the mean electronic permittivity. The principal indices are listed lowest first, and the birefringence is their spread.", "Tensors have x along a and y in the plane of a and b, and a Born tensor is that of the atom at its site's listed position, with a row for each direction of the field. An element's sites are numbered in the structure's order.", "The structure's stability wasn't tested in HSE06.", "The remaining notes are on the crystal's structure and ground state.", "r²SCAN can choose the wrong magnetic order, or give one to a crystal that really has none."], "caution": "Some of these results are doubtful; see the notes after them.", "structure": {"cell": {"a": 7.385, "b": 8.224, "c": 9.829, "beta": 112.04}, "sites": [["Cu", "8f", 0.0333, 0.1836, 0.49], ["As", "8f", 0.1945, 0.4854, 0.7062], ["O", "4e", 0, 0.5849, 0.25], ["O", "8f", 0.1136, -0.0001, 0.6306], ["O", "8f", 0.1575, 0.3413, 0.1151], ["O", "8f", 0.2322, 0.3312, 0.6086]], "relaxed_in": "r²SCAN", "starting_structure": "a measured one from the Crystallography Open Database"}, "values": {"electronic_permittivity": 3.37, "refractive_index": 1.84, "principal_refractive_indices": [1.744, 1.874, 1.889], "birefringence": 0.145, "reflectance_below_the_gap": 0.087, "electronic_polarisability_Å3_per_formula_unit": 14.6, "electronic_permittivity_tensor": [[3.13, 0, 0.19], [0, 3.57, 0], [0.19, 0, 3.42]], "born_charges_e": [{"site": "Cu", "mean": 2.26, "tensor": [[1.86, 0.07, 0.27], [-0.01, 2.68, -0.03], [0.4, -0.06, 2.24]]}, {"site": "As", "mean": 3.85, "tensor": [[3.88, 0.18, 0.17], [-0.27, 3.69, 0], [-0.08, 0.03, 3.97]]}, {"site": "O1", "mean": -1.93, "tensor": [[-3.5, 0, 0.65], [0, -1.08, 0], [0.64, 0, -1.22]]}, {"site": "O2", "mean": -1.82, "tensor": [[-1.35, -0.16, -0.7], [-0.15, -1.72, 0.09], [-0.61, 0.13, -2.38]]}, {"site": "O3", "mean": -1.61, "tensor": [[-1.13, -0.25, -0.23], [-0.26, -2.17, -0.62], [-0.16, -0.63, -1.53]]}, {"site": "O4", "mean": -1.71, "tensor": [[-1.51, 0.14, 0.15], [0.16, -1.95, -0.64], [0.13, -0.72, -1.68]]}]}, "ground_state": {"method": "r²SCAN", "program": "dft", "energy_above_hull_meV_per_atom": 1, "magnetic_order": "antiferromagnetic"}, "notes_on_the_results": {"notes": ["Where the gap without exact exchange is narrow or closed, as it is here, HSE06's electronic permittivity can be far off.", "The remaining notes are on the crystal's structure and ground state.", "Without a U, the gap in r²SCAN of a compound with moments on an open d shell can be several times too narrow."]}, "run_times": {"this_property": ["HSE06 single point (44 atoms, 20 k-points, spin-polarised): 2.5 min on 16 vCPUs (AMD EPYC).", "HSE06 DFPT permittivity and Born charges with their ground state (44 atoms, 20 k-points, spin-polarised): 2.0 h on 32 vCPUs (AMD EPYC).", "Together these used 64 vCPU-hours."]}}